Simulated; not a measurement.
{"formula": "Rh2S2IBr", "space_group": "Cm", "property": "band gap", "method": {"name": "HSE06, without phonons or spin–orbit coupling, but for the values that name the coupling", "program": "dft", "known_error": "In our tests on 13 compounds of Ru, Rh or Os without moments, to which it gave under 2.3 eV, HSE06's gap was always wider than the measured one, by 0.35 eV on average."}, "notes": ["HSE06's band edges were sought on its k-mesh, at points where the ground state's bands lie at or near their edges, and where its own levels pointed to a narrower gap. So a place that symmetry doesn't fix is usually taken from those bands, and is only rough.", "The change that spin–orbit coupling makes to the gap is from HSE06 made self-consistent with it.", "Coordinates of k are in the reciprocal axes of the conventional cell."], "values": {"band_gap_eV": 1.57, "gap_type": "indirect", "valence_top_at": "near k = (0.95, 0.04, −0.48)", "conduction_bottom_at": "zone-boundary point k = (1, 0, −0.5)", "least_direct_gap_eV": 1.61, "least_direct_gap_at": "near k = (0.95, 0.04, −0.48)", "band_gap_with_spin_orbit_eV": 1.38, "gap_type_with_spin_orbit": "indirect, but nearly direct", "least_direct_gap_with_spin_orbit_eV": 1.4}, "structure": {"cell": {"a": 13.778, "b": 3.531, "c": 6.424, "beta": 119.65}, "sites": [["Rh", "2a", 0, 0, 0], ["Rh", "2a", 0.4955, 0, 0.4541], ["S", "2a", 0.5935, 0, 0.2535], ["S", "2a", 0.8975, 0, 0.1983], ["I", "2a", 0.134, 0, 0.7981], ["Br", "2a", 0.375, 0, 0.6707]], "relaxed_in": "r²SCAN+rVV10", "starting_structure": "a calculated one from the Open Quantum Materials Database"}, "ground_state": {"method": "r²SCAN+rVV10", "program": "dft", "energy_above_hull_meV_per_atom": 65, "band_gap_eV": 0.82, "band_gap_with_spin_orbit_eV": 0.68, "magnetic_order": "none"}, "notes_on_the_results": {"notes": ["At their nearest, the two edges' k-points lie 0.08 Å⁻¹ apart."]}, "run_times": {"this_property": ["HSE06 single point with band energies, 2 runs (6 atoms): 13 s (36 k-points, bands at 4 k-points) and 45 s (135 k-points, bands at 11 k-points) on 16 vCPUs (Intel Xeon).", "HSE06+SOC single point with band energies (6 atoms, 36 k-points, bands at 4 k-points): 83 s on 16 vCPUs (Intel Xeon).", "Together these used 38 vCPU-minutes."]}}